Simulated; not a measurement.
{"formula": "Fe3SnGe2", "space_group": "P6/mmm", "property": "Mössbauer parameters", "of": {"nucleus": "119Sn"}, "method": {"name": "r²SCAN", "program": "dft", "known_error": "In our tests its isomer shifts missed 27 measured ones by 0.12 mm/s on average, and its splittings were typically a quarter off, and too large for tin(II)."}, "notes": ["The parameters are for atoms at rest. Velocities are for the γ ray of 23.87 keV. The splitting has the sign of eQVzz, for the excited level's tabulated quadrupole moment Q of −132 mb (Stone, IAEA, INDC(NDS)-0833, 2021).", "The hyperfine field rests on the calculated magnetic order, leaves out its orbital and dipolar parts, and isn't given as a value. At Sb in Pd₂MnSb it was 15% too large (Phys. Rev. C 13, OSTI 7362589).", "The isomer shift is against CaSnO₃ or SnO₂, from the density at the nucleus by a straight line that is fitted to the measured shifts of 27 sites. How well it ranks similar crystals hasn't been tested.", "Spin–orbit coupling is left out, which can move the gradients at and beside Sn. In our tests it moved some heavy elements' by next to nothing, and Bi's in Bi₂Se₃ by over half.", "The gradients are those of the magnetic state, whose order, uneven filling of the orbitals or slight distortion can give a site a gradient or an asymmetry that the structure's symmetry forbids.", "The remaining notes are on the crystal's structure and ground state.", "r²SCAN puts the magnetic metals Cr, Fe and Co too low in energy beside many of their compounds, so one that has been made can seem unstable, most of all where that element is among its competing phases. r²SCAN puts grey tin, the reference for Sn, about 0.1 eV per atom too far below white tin, the metal (against the real difference in Mehl et al., arXiv:2010.07168). So a metal's formation energy can be about 0.1 eV too high for each Sn atom, as our fit to measured intermetallics also finds, with a wide scatter. That changes its energy above the hull only where elemental Sn is a competing phase.", "r²SCAN can give a metal moments that are too large, or that the real one lacks, and can choose the wrong order."], "structure": {"cell": {"a": 5.203, "c": 4.011}, "sites": [["Fe", "3f", 0.5, 0, 0], ["Sn", "1a", 0, 0, 0], ["Ge", "2d", "1/3", "2/3", 0.5]], "relaxed_in": "r²SCAN", "starting_structure": "a calculated one from the Open Quantum Materials Database"}, "values": {"sites": {"Sn": {"isomer_shift_mm_per_s": 1.96, "quadrupole_splitting_mm_per_s": -3.94, "Vzz_1e21_V_per_m2": 47.6, "asymmetry": 0, "Vzz_axis": "along c", "contact_hyperfine_field_T": null}}}, "ground_state": {"method": "r²SCAN", "program": "dft", "energy_above_hull_meV_per_atom": 95, "magnetic_order": "antiferromagnetic"}, "notes_on_the_results": {"notes": ["At Sn the calculation gives a contact hyperfine field of size 7.0 T.", "By Löwdin's projections, Sn's valence shell holds 1.53 s and 2.80 p electrons, of which the p orbital along the axis of Vzz holds 0.60 electrons, and the two across it 1.10 each on average. These counts move charge from anions to cations, so they compare only between sites with like neighbours, and to about 0.03 electron. In our tests such counts followed large changes of a gradient, but not always those of about 10%. In a few test crystals an s electron was worth about +3.6 mm/s of shift, and a p electron −0.4."]}, "run_times": {"this_property": ["r²SCAN single point with electric field gradients, 2 runs (12 atoms, spin-polarised): 12 s (600 k-points) and 13 s (1,152 k-points) on 16 vCPUs (AMD EPYC).", "r²SCAN single point (12 atoms, 600 k-points, spin-polarised): 29 s on 16 vCPUs (Intel Xeon).", "Together these used 14 vCPU-minutes."]}}